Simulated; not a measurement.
{"material": "amorphous Zr₀.₉Al₀.₁O₁.₉₅ on monolayer WSe₂", "family": "amorphous insulators on monolayer channels", "design": {"channel": "WSe2", "host": "Zr", "guest": "Al", "share": 0.1, "nitrogen": 0}, "what": "one periodic stack of amorphous Zr₀.₉Al₀.₁O₁.₉₅ and monolayer WSe₂, with two interfaces", "formula": "Al4W12Zr36H8O82Se24", "method": "A stack is periodic, with one perfect trigonal prismatic sheet of 12 formula units between the two faces of a film of the insulator. The film was melted and quenched alone by the learned potential PET-MAD, with every mass set to 25 u, and four hydrogens on each face, which extra anions balance (two H₂O in an oxide). Restraints kept it within 21 Å, the anions apart, and each hydrogen on an anion near its face. That potential, with D3's dispersion, laid the sheet on the film and set the stack's height. Then r²SCAN+rVV10 relaxed its atoms for up to about eight steps at Γ, and r²SCAN at one other k-point lined up the sheet and the film's middle by the potentials at their atoms. The insulator's edges are medians over 6 cells of the glass alone, which PET-MAD quenched and r²SCAN relaxed. They are from PBE0 with 1/ε∞ of exact exchange, in one snapshot of PET-MAD's zero-point and 300 K vibrations. The sheet is cut from the 2H crystal, as r²SCAN+rVV10 relaxes that. Its edges are the free sheet's in HSE06, each moved as spin–orbit coupling moves r²SCAN's. The code is our DFT code, but for the crystal, the spin–orbit shifts and the glass's ε∞, which are VASP's.", "check_against_measurements": {"summary": "This method failed its check, against 20 barriers for holes by photoemission on MoS₂ and WS₂ of one or more layers. A change of insulator was 1.31 eV off (root mean square), where 0.5 was allowed and predicting no change gives 1.28. The values were 1.0 eV off, and the worst, one each of TiO₂ and ZnO, 2.5 eV. Three changes of channel on silica were 0.95 eV off, against 0.57. Six conduction edges by internal photoemission were from 0.4 eV too low to 1.4 eV too high. These figures are from before hydrogen was tethered to the anions in the melt. The channel's gap, which the barrier for electrons subtracts, is unchecked, as are the density, the permittivity and the bonds.", "properties": {}}, "caveats": ["The barriers rest on the dipoles of the film's faces, which the potential and the assumed amount of hydrogen set, and the standard errors leave that out. The potential feels no long-range field, and nothing keeps a film unpolarised. So a stack's barriers are for the film's middle, between faces whose own can differ by 2 eV. An insulator that is grown on a sheet may meet it quite differently, and its screening of the sheet's gap isn't included.", "A stack has a gap if r²SCAN gives it over 0.3 eV at its one k-point. The others are averaged in, and the mean is unsound if they are the majority.", "By our own rule, a cell is partly crystallised if its cations' strongest Bragg peak is over half a perfect crystal's. Glassy ones have 0.15 to 0.4 of it, and some lie between.", "The hybrid's gaps of these glasses can miss those of real films by about 2 eV either way. Silica's is 9.9 eV against a measured 8.9 (Afanas'ev and Stesmans, 2000).", "The quick quench leaves defects in some films, such as molecules of water, or silicon with under four anions."], "this_stack": {"electron_barrier_ev": 1.252, "hole_barrier_ev": 2.629, "r2scan_gap_at_one_k_point_ev": 2.287}, "mean_of_all_stacks": {"electron_barrier_ev": 1.138, "hole_barrier_ev": 2.744, "percent_with_a_gap": 100.0}, "partly_crystallised": false, "strongest_bragg_peak_of_the_cations": 0.291, "closest_pair_across_without_hydrogen": {"atoms": "Se–O", "angstrom": 3.05}, "hydrogens_on_no_anion": 0, "oxygens_with_two_or_more_hydrogens": 1, "quench_ps": 13.8, "structure_from_learned_potential": {"lattice_angstrom": [[11.424, 0.0, 0.0], [-5.712, 9.894, 0.0], [0.0, 0.0, 24.531]], "sites_fractional": [["W", 0.1773, 0.674, 0.074], ["Se", 0.8439, 0.3414, 0.0066], ["Se", 0.8443, 0.3402, 0.1424], ["W", 0.345, 0.008, 0.0736], ["Se", 0.0104, 0.673, 0.0063], ["Se", 0.0117, 0.6751, 0.1422], ["W", 0.1781, 0.1746, 0.0734], ["Se", 0.8436, 0.8405, 0.0063], ["Se", 0.8457, 0.8424, 0.1423], ["W", 0.345, 0.5083, 0.0737], ["Se", 0.0109, 0.1743, 0.006], ["Se", 0.0118, 0.1744, 0.1413], ["W", 0.5116, 0.8412, 0.0744], ["Se", 0.1777, 0.5075, 0.0062], ["Se", 0.1777, 0.5073, 0.1414], ["W", 0.5109, 0.3408, 0.0745], ["Se", 0.1776, 0.0071, 0.0059], ["Se", 0.1773, 0.0067, 0.1403], ["W", 0.6786, 0.6757, 0.0752], ["Se", 0.3456, 0.3416, 0.0059], ["Se", 0.3443, 0.3419, 0.141], ["W", 0.8443, 0.0077, 0.0741], ["Se", 0.5128, 0.6749, 0.0069], ["Se", 0.5102, 0.6742, 0.1423], ["W", 0.6775, 0.1745, 0.0745], ["Se", 0.3446, 0.8405, 0.0065], ["Se", 0.3443, 0.8411, 0.1417], ["W", 0.8451, 0.5075, 0.0751], ["Se", 0.5119, 0.1753, 0.0063], ["Se", 0.5102, 0.1739, 0.1421], ["W", 0.0099, 0.8398, 0.0737], ["Se", 0.679, 0.509, 0.0086], ["Se", 0.6773, 0.5074, 0.1428], ["W", 0.0103, 0.3407, 0.074], ["Se", 0.6775, 0.0079, 0.0065], ["Se", 0.6778, 0.0077, 0.1421], ["O", 0.4057, 0.2702, 0.5872], ["O", 0.2652, 0.1353, 0.3563], ["O", 0.5492, 0.9656, 0.3972], ["Zr", 0.3394, 0.9384, 0.4038], ["O", 0.0352, 0.1271, 0.3665], ["O", 0.6555, 0.3451, 0.2977], ["Zr", 0.8021, 0.804, 0.4038], ["Al", 0.5775, 0.0294, 0.3286], ["Zr", 0.1333, 0.3251, 0.7484], ["O", 0.9509, 0.9547, 0.4539], ["O", 0.1956, 0.7638, 0.3783], ["Zr", 0.6287, 0.9032, 0.6116], ["O", 0.2729, 0.6701, 0.2759], ["O", 0.5092, 0.6765, 0.7776], ["O", 0.5594, 0.0039, 0.5535], ["Zr", 0.3439, 0.6143, 0.8188], ["O", 0.5084, 0.7477, 0.6625], ["Zr", 0.7569, 0.4799, 0.721], ["Zr", 0.797, 0.3458, 0.3475], ["Zr", 0.4765, 0.1245, 0.5666], ["O", 0.9095, 0.2682, 0.385], ["O", 0.729, 0.615, 0.6728], ["O", 0.5308, 0.8637, 0.3041], ["O", 0.4387, 0.0563, 0.3319], ["Zr", 0.0106, 0.5806, 0.5688], ["O", 0.9551, 0.9155, 0.5617], ["O", 0.9385, 0.1632, 0.7657], ["O", 0.3773, 0.6902, 0.8932], ["O", 0.2426, 0.7201, 0.6512], ["O", 0.4571, 0.1366, 0.7594], ["Zr", 0.1477, 0.116, 0.427], ["O", 0.6726, 0.5584, 0.7709], ["O", 0.4046, 0.3778, 0.3167], ["O", 0.7796, 0.4112, 0.7996], ["O", 0.9901, 0.4686, 0.6356], ["O", 0.4604, 0.7171, 0.5529], ["O", 0.989, 0.5268, 0.3416], ["Zr", 0.3112, 0.657, 0.4836], ["Zr", 0.4909, 0.2663, 0.3427], ["O", 0.741, 0.1517, 0.313], ["O", 0.5864, 0.3474, 0.6805], ["O", 0.988, 0.1965, 0.2822], ["Zr", 0.9977, 0.6513, 0.4125], ["O", 0.0208, 0.4178, 0.756], ["O", 0.2363, 0.4129, 0.8179], ["Zr", 0.6377, 0.7016, 0.7203], ["Zr", 0.8694, 0.7608, 0.6173], ["Zr", 0.1109, 0.908, 0.5238], ["O", 0.6305, 0.2548, 0.3973], ["O", 0.2223, 0.424, 0.3467], ["O", 0.2114, 0.9741, 0.4467], ["O", 0.1265, 0.5353, 0.4388], ["Al", 0.8775, 0.1206, 0.3433], ["O", 0.0609, 0.7749, 0.5978], ["O", 0.7421, 0.656, 0.4619], ["Zr", 0.8367, 0.2782, 0.6124], ["O", 0.2644, 0.1029, 0.6705], ["O", 0.2237, 0.4813, 0.6879], ["O", 0.4347, 0.0139, 0.6476], ["O", 0.8159, 0.8343, 0.755], ["O", 0.7623, 0.9441, 0.3626], ["O", 0.0815, 0.1944, 0.6764], ["O", 0.5132, 0.2061, 0.4916], ["O", 0.8032, 0.132, 0.4789], ["O", 0.7878, 0.3116, 0.7003], ["O", 0.9623, 0.6355, 0.7187], ["Zr", 0.6186, 0.9742, 0.4808], ["O", 0.3794, 0.8555, 0.4711], ["O", 0.3801, 0.6718, 0.3875], ["O", 0.1697, 0.1234, 0.5171], ["O", 0.5492, 0.4552, 0.5218], ["O", 0.8202, 0.5627, 0.5866], ["O", 0.3344, 0.2347, 0.8371], ["O", 0.6323, 0.4688, 0.8798], ["O", 0.7019, 0.0837, 0.6487], ["O", 0.2747, 0.9796, 0.5685], ["Zr", 0.9325, 0.0162, 0.7097], ["O", 0.8431, 0.4573, 0.4305], ["O", 0.457, 0.4927, 0.6459], ["Zr", 0.9341, 0.0707, 0.524], ["Zr", 0.1206, 0.5944, 0.7122], ["Zr", 0.6472, 0.3917, 0.461], ["O", 0.1973, 0.8913, 0.7372], ["Zr", 0.1907, 0.5808, 0.3474], ["Al", 0.7548, 0.5444, 0.8307], ["Zr", 0.3264, 0.3323, 0.5185], ["O", 0.9221, 0.1748, 0.5846], ["O", 0.4045, 0.541, 0.4743], ["Zr", 0.9635, 0.3376, 0.4616], ["Zr", 0.6045, 0.6704, 0.5101], ["O", 0.657, 0.2765, 0.5949], ["Zr", 0.5777, 0.1483, 0.6991], ["O", 0.2375, 0.6714, 0.7764], ["O", 0.6127, 0.8061, 0.4476], ["O", 0.3066, 0.3079, 0.4351], ["O", 0.9263, 0.7497, 0.3729], ["O", 0.0716, 0.0199, 0.7719], ["Zr", 0.2877, 0.2918, 0.6497], ["Zr", 0.4209, 0.4996, 0.3841], ["O", 0.6725, 0.6739, 0.5835], ["Zr", 0.1916, 0.239, 0.3115], ["Zr", 0.9926, 0.81, 0.7646], ["Zr", 0.2248, 0.904, 0.6537], ["Zr", 0.8273, 0.2628, 0.7758], ["O", 0.2592, 0.3976, 0.5796], ["Al", 0.5642, 0.8097, 0.3727], ["O", 0.7767, 0.884, 0.6557], ["O", 0.6638, 0.0979, 0.761], ["Zr", 0.3366, 0.5999, 0.6214], ["O", 0.5532, 0.4243, 0.4022], ["O", 0.1978, 0.5975, 0.5511], ["O", 0.9121, 0.6945, 0.8292], ["O", 0.6006, 0.6725, 0.3637], ["O", 0.9022, 0.39, 0.5335], ["Zr", 0.6057, 0.4607, 0.6089], ["Zr", 0.2791, 0.1146, 0.754], ["O", 0.9994, 0.8832, 0.6782], ["O", 0.0409, 0.7116, 0.4921], ["O", 0.304, 0.3013, 0.7328], ["O", 0.0674, 0.2485, 0.4773], ["O", 0.7242, 0.9101, 0.5368], ["O", 0.2047, 0.1678, 0.2399], ["H", 0.957, 0.1939, 0.2456], ["H", 0.2334, 0.6948, 0.2467], ["H", 0.2732, 0.1471, 0.2294], ["H", 0.4434, 0.8015, 0.2872], ["H", 0.646, 0.4906, 0.9179], ["H", 0.4297, 0.2863, 0.8464], ["H", 0.3048, 0.3024, 0.8354], ["H", 0.4288, 0.7795, 0.9079]]}, "structure_after_r2scan": {"lattice_angstrom": [[11.424, 0.0, 0.0], [-5.712, 9.894, 0.0], [0.0, 0.0, 24.531]], "sites_fractional": [["W", 0.2134, 0.6637, 0.0767], ["Se", 0.8798, 0.3311, 0.0088], ["Se", 0.881, 0.3302, 0.1454], ["W", 0.3812, 0.9983, 0.0764], ["Se", 0.0468, 0.6633, 0.0086], ["Se", 0.048, 0.665, 0.1454], ["W", 0.2142, 0.1648, 0.0759], ["Se", 0.8798, 0.8303, 0.0084], ["Se", 0.881, 0.8319, 0.1449], ["W", 0.3811, 0.4982, 0.0761], ["Se", 0.047, 0.1644, 0.0079], ["Se", 0.0473, 0.1641, 0.1436], ["W", 0.5474, 0.8303, 0.0769], ["Se", 0.2137, 0.4978, 0.0082], ["Se", 0.2139, 0.4967, 0.1445], ["W", 0.5468, 0.3306, 0.0769], ["Se", 0.2136, 0.997, 0.0081], ["Se", 0.2136, 0.9969, 0.1434], ["W", 0.7136, 0.6653, 0.0772], ["Se", 0.3815, 0.3317, 0.0079], ["Se", 0.3805, 0.3314, 0.144], ["W", 0.8804, 0.9975, 0.0762], ["Se", 0.548, 0.6648, 0.0082], ["Se", 0.5462, 0.6637, 0.1452], ["W", 0.7135, 0.1645, 0.0771], ["Se", 0.3805, 0.8312, 0.0093], ["Se", 0.3807, 0.8314, 0.1447], ["W", 0.8817, 0.4977, 0.0776], ["Se", 0.5477, 0.1649, 0.0086], ["Se", 0.5465, 0.1643, 0.1453], ["W", 0.0464, 0.8299, 0.0764], ["Se", 0.7153, 0.4984, 0.0106], ["Se", 0.7136, 0.4977, 0.1453], ["W", 0.0469, 0.3309, 0.0762], ["Se", 0.7133, 0.998, 0.0087], ["Se", 0.7143, 0.9975, 0.1449], ["O", 0.3965, 0.273, 0.5857], ["O", 0.2572, 0.1401, 0.3568], ["O", 0.54, 0.9695, 0.3959], ["Zr", 0.3308, 0.9447, 0.4028], ["O", 0.0264, 0.1291, 0.3653], ["O", 0.6492, 0.3489, 0.2966], ["Zr", 0.7935, 0.8072, 0.4027], ["Al", 0.5676, 0.0324, 0.327], ["Zr", 0.1223, 0.3285, 0.7462], ["O", 0.9426, 0.9572, 0.4535], ["O", 0.1881, 0.7682, 0.3783], ["Zr", 0.6193, 0.9075, 0.6103], ["O", 0.2632, 0.674, 0.275], ["O", 0.4965, 0.6782, 0.7759], ["O", 0.5522, 0.0093, 0.5528], ["Zr", 0.3327, 0.6141, 0.8191], ["O", 0.4988, 0.7511, 0.6609], ["Zr", 0.7456, 0.4829, 0.7209], ["Zr", 0.7893, 0.3495, 0.3467], ["Zr", 0.4655, 0.1266, 0.5658], ["O", 0.9025, 0.2725, 0.3839], ["O", 0.7187, 0.6175, 0.672], ["O", 0.5215, 0.8662, 0.3032], ["O", 0.4295, 0.0604, 0.3307], ["Zr", 0.0004, 0.5838, 0.5683], ["O", 0.9442, 0.9185, 0.5606], ["O", 0.9263, 0.167, 0.7619], ["O", 0.3631, 0.6821, 0.8944], ["O", 0.2311, 0.7235, 0.6508], ["O", 0.4447, 0.1383, 0.7583], ["Zr", 0.1388, 0.1197, 0.4261], ["O", 0.6644, 0.5647, 0.7708], ["O", 0.3951, 0.3825, 0.3165], ["O", 0.7686, 0.4159, 0.7992], ["O", 0.9795, 0.4713, 0.635], ["O", 0.4505, 0.7224, 0.5519], ["O", 0.9807, 0.5305, 0.3413], ["Zr", 0.3013, 0.6627, 0.4833], ["Zr", 0.4832, 0.2714, 0.3404], ["O", 0.732, 0.1549, 0.3126], ["O", 0.5748, 0.3507, 0.6805], ["O", 0.9783, 0.1973, 0.2812], ["Zr", 0.9899, 0.6548, 0.4119], ["O", 0.0107, 0.4221, 0.7561], ["O", 0.2241, 0.4129, 0.8158], ["Zr", 0.6256, 0.7037, 0.7192], ["Zr", 0.8587, 0.7635, 0.6163], ["Zr", 0.0997, 0.9111, 0.5227], ["O", 0.6207, 0.2594, 0.3956], ["O", 0.2129, 0.4278, 0.3456], ["O", 0.2012, 0.9772, 0.4461], ["O", 0.1167, 0.5392, 0.4383], ["Al", 0.8686, 0.1239, 0.3426], ["O", 0.0497, 0.7777, 0.5967], ["O", 0.7331, 0.6611, 0.4615], ["Zr", 0.8261, 0.2814, 0.6121], ["O", 0.2555, 0.1067, 0.6693], ["O", 0.2136, 0.4868, 0.6874], ["O", 0.4238, 0.0168, 0.6467], ["O", 0.8047, 0.8391, 0.753], ["O", 0.7532, 0.9472, 0.3621], ["O", 0.0734, 0.1987, 0.6744], ["O", 0.5063, 0.208, 0.4907], ["O", 0.7937, 0.1358, 0.4773], ["O", 0.7771, 0.3152, 0.7001], ["O", 0.9514, 0.6385, 0.7177], ["Zr", 0.6088, 0.978, 0.4795], ["O", 0.3712, 0.8617, 0.4705], ["O", 0.3708, 0.675, 0.3871], ["O", 0.1604, 0.1272, 0.5166], ["O", 0.5387, 0.4579, 0.5203], ["O", 0.809, 0.5647, 0.5857], ["O", 0.3157, 0.2339, 0.8359], ["O", 0.6323, 0.4911, 0.8827], ["O", 0.6912, 0.0866, 0.649], ["O", 0.2641, 0.9821, 0.5675], ["Zr", 0.9218, 0.0203, 0.7072], ["O", 0.834, 0.4599, 0.4299], ["O", 0.4478, 0.4965, 0.6451], ["Zr", 0.9227, 0.0729, 0.5228], ["Zr", 0.1106, 0.5989, 0.7128], ["Zr", 0.6369, 0.3945, 0.4599], ["O", 0.1853, 0.8945, 0.7361], ["Zr", 0.1823, 0.5849, 0.3462], ["Al", 0.7474, 0.5516, 0.8307], ["Zr", 0.3146, 0.3357, 0.5179], ["O", 0.9078, 0.1743, 0.5838], ["O", 0.3924, 0.5445, 0.4741], ["Zr", 0.9534, 0.3406, 0.4611], ["Zr", 0.5933, 0.6729, 0.5091], ["O", 0.6457, 0.2785, 0.5955], ["Zr", 0.5667, 0.1512, 0.6987], ["O", 0.227, 0.6738, 0.777], ["O", 0.6019, 0.8093, 0.4467], ["O", 0.2962, 0.3121, 0.4348], ["O", 0.9193, 0.7545, 0.3727], ["O", 0.0593, 0.0244, 0.7697], ["Zr", 0.2796, 0.295, 0.6489], ["Zr", 0.4104, 0.5025, 0.3835], ["O", 0.662, 0.676, 0.5823], ["Zr", 0.1825, 0.2412, 0.3099], ["Zr", 0.9804, 0.8139, 0.763], ["Zr", 0.2135, 0.907, 0.6527], ["Zr", 0.8169, 0.2665, 0.7757], ["O", 0.2496, 0.402, 0.5794], ["Al", 0.5556, 0.8132, 0.3719], ["O", 0.7672, 0.8873, 0.6534], ["O", 0.6521, 0.1029, 0.7611], ["Zr", 0.3253, 0.6038, 0.6206], ["O", 0.5425, 0.4278, 0.4013], ["O", 0.1879, 0.6013, 0.5508], ["O", 0.9055, 0.7006, 0.8277], ["O", 0.5916, 0.6755, 0.3635], ["O", 0.8918, 0.3929, 0.5331], ["Zr", 0.5961, 0.4639, 0.608], ["Zr", 0.2674, 0.1171, 0.7534], ["O", 0.9903, 0.8877, 0.6763], ["O", 0.0319, 0.714, 0.4917], ["O", 0.2939, 0.3047, 0.7317], ["O", 0.0579, 0.252, 0.4772], ["O", 0.7132, 0.9125, 0.5352], ["O", 0.2126, 0.1685, 0.2423], ["H", 0.9456, 0.2038, 0.2458], ["H", 0.2274, 0.6975, 0.2441], ["H", 0.2285, 0.0956, 0.2338], ["H", 0.4341, 0.8034, 0.2863], ["H", 0.6555, 0.4869, 0.9198], ["H", 0.4106, 0.2844, 0.8459], ["H", 0.2872, 0.3028, 0.8333], ["H", 0.4258, 0.7638, 0.9129]]}, "definitions": "The barrier for holes is the channel's valence edge less the insulator's, and that for electrons is the insulator's conduction edge less the channel's. By our own rule, the glass's valence edge passes over one filled level for every 20 anions, which in oxides usually puts it 0.2 to 0.7 eV under the highest, and with nitrogen can put it further. Its conduction edge passes over up to as many empty levels that are spread over fewer than ten atoms.", "run_times": ["r²SCAN and HSE06 on the channel in our DFT code, 2 runs (3 to 12 atoms): 24 to 45 s each on 16 vCPUs (AMD EPYC, Intel Xeon).", "melt, quench and vibrations of the glass with PET-MAD, 6 runs (103 atoms): 2,084 to 2,220 s each on 4 vCPUs (AMD EPYC).", "r²SCAN relaxation of the glass in our DFT code, 6 runs (103 atoms): 127 to 911 s each on 16 vCPUs (AMD EPYC, Intel Xeon).", "levels of the glass in our DFT code, once with HSE06 and twice with dielectric-dependent PBE0, 6 runs (103 atoms): 203 to 425 s each on 16 vCPUs (AMD EPYC, Intel Xeon).", "melt and quench of the film with PET-MAD, 16 runs (130 atoms): 946 to 2,653 s each on 4 vCPUs (AMD EPYC, Intel Xeon).", "relaxation of the sheet on the film with PET-MAD and D3, 16 runs (166 atoms): 270 to 628 s each on 4 vCPUs (AMD EPYC, Intel Xeon).", "r²SCAN+rVV10 relaxation of the stack in our DFT code, 16 runs (166 atoms): 73 to 210 s each on 16 vCPUs (AMD EPYC, Intel Xeon)."]}